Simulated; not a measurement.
{"material": "amorphous Ge₄₈Te₅₂", "family": "selector and phase-change alloys", "design": {"base": "Ge", "second": "Te", "second_percent": 52, "third": null, "third_percent": 0, "fourth": null, "fourth_percent": 0}, "nominal_atomic_percent": {"Ge": 48.0, "Te": 52.0}, "method": "One cell of this glass, which learned potentials quenched from the melt and DFT then relaxed. One cell's values scatter about the glass's. The melts were cooled under a load, which was chosen to bring six trial glasses near their measured densities. So fast a quench leaves more disorder than a real glass has, and the composition may really crystallise or unmix. The cells were relaxed in r²SCAN+rVV10 at one k-point, without spin, first by VASP and then more tightly by our DFT code, which moved this cell's atoms by up to 0.26 Å. The density, the neighbours, the spectrum and HSE06's levels are our DFT code's, of the cells as it left them. The moduli, the formation energy and any dielectric constant are VASP's, of the cells as VASP had left them. A cell counts as relaxed if no force is over 0.15 eV/Å. A learned potential proposes how the ions follow a strain or a field, and directions in which it slides are pinned. That can leave one cell's modulus a fifth too high. The moduli are Voigt's averages, an upper bound. Neighbours are counted within 0.4 Å of the sum of their covalent radii but not across four-membered rings, and their means are over the atoms. The mean bond length averages each kind of bond's median. The formation energy is from the elements' crystals and molecules, whose runs had their own cutoff and k-meshes, with no correction. The electrons' responses are plain r²SCAN's. The spectrum is our DFT code's, of independent electrons on a 2×2×2 mesh, with the empty bands raised by HSE06's shift. Tauc's line is fitted where α is 100,000 to 400,000 per cm. The index is at 1550 nm, from that spectrum alone. The index leaves out the defects' absorption, below the Tauc gap or under 0.25 eV in r²SCAN. A nearly gapless cell's index can be a fifth from the others'. In plain r²SCAN this cell's gap is 0.29 eV at Γ, but 0.09 eV on the spectrum's mesh, so a gap at Γ overstates its band gap.", "check_against_measurements": {"summary": "Against measurements on chalcogenide films and glasses, this method's mean error, and its root-mean-square error in a change, were: density 3% low and 4% (32 cases, and 1 with no value); Young's modulus 14% low and 20% (32 cases); index 7% high and 11% (18 cases); dielectric constant κ 4% high and 24% (8 cases, and 2 with no value); Tauc gap 22% low and 29% (27 cases). Over amorphous materials of all sorts, they were 1% high and 2% for 50 bond lengths, and 1% high and 13% for 53 coordination numbers. Between like materials the Tauc gap did no better than predicting no change. There were too few cases to judge dielectric constant κ. No formation energy or thermal conductivity was compared. The check didn't have our DFT code's relaxation, spectra and levels, so the errors with those are untested.", "properties": {"density": {"bar": "met", "least_change_taken_as_resolved": "10%"}, "Young's modulus": {"bar": "missed, with an error in a change of 20%, against a bar of 13% and 44% for predicting no change", "least_change_taken_as_resolved": "22%"}, "refractive index": {"bar": "missed, with an error in a change of 11%, against a bar of 3.5% and 22% for predicting no change", "least_change_taken_as_resolved": "13%"}, "mean bond length": {"bar": "missed, with an error in a change of 2.7% among films, against a bar of 2% and 22% for predicting no change", "least_change_taken_as_resolved": "4%"}, "mean coordination number": {"bar": "missed, with an error in a change of 13% (15% among films), against a bar of 10% and 69% for predicting no change", "least_change_taken_as_resolved": "17%"}}, "failed": {"Tauc gap, between like materials": "an error in a change of 29%, against a bar of 9% and 24% for predicting no change"}}, "atoms_in_the_cell": {"Ge": 48, "Te": 52}, "density_g_per_cm3": 5.559, "youngs_modulus_gpa": null, "mean_coordination": 2.94, "mean_bond_length_angstrom": 2.718, "formation_energy_ev_per_atom": 0.073, "refractive_index": 4.63, "bulk_modulus_gpa": null, "shear_modulus_gpa": null, "hse06_gap_between_levels_at_gamma_ev": 0.422, "failures": ["It gave no response to a field. As VASP had left it, its gap in r²SCAN is under 0.25 eV, which is too narrow for a finite field."], "structure_from_the_learned_potential": {"cubic_cell_side_angstrom": 14.329, "positions_angstrom": {"Ge": [[9.128, 12.358, 6.743], [1.959, 3.741, 5.194], [12.38, 9.841, 13.097], [8.874, 1.296, 4.258], [0.468, 11.247, 3.655], [1.063, 10.887, 1.218], [7.942, 9.678, 8.779], [5.26, 7.259, 3.174], [3.421, 1.178, 1.714], [4.709, 11.37, 11.675], [6.56, 1.177, 5.359], [4.054, 4.997, 14.294], [11.71, 3.224, 6.409], [6.771, 0.225, 12.904], [8.021, 0.557, 9.252], [5.594, 7.536, 12.093], [9.727, 8.002, 5.337], [7.087, 3.669, 1.969], [7.703, 11.263, 1.072], [3.82, 5.603, 8.114], [2.592, 11.971, 4.793], [14.243, 0.811, 10.46], [3.898, 11.354, 8.186], [8.305, 12.664, 12.338], [10.72, 0.394, 9.394], [7.312, 6.292, 9.127], [11.659, 9.532, 5.565], [1.83, 5.804, 0.845], [11.201, 11.492, 4.218], [6.848, 3.464, 11.17], [0.038, 6.824, 7.951], [10.902, 4.496, 2.872], [13.965, 2.841, 9.052], [6.229, 11.179, 4.839], [0.859, 10.732, 11.137], [11.695, 6.37, 0.654], [0.007, 11.374, 7.238], [10.214, 1.732, 0.37], [9.843, 5.99, 6.796], [14.166, 2.587, 1.971], [6.056, 3.136, 6.823], [0.732, 6.949, 12.978], [9.496, 9.476, 1.341], [4.38, 2.776, 11.115], [11.968, 12.447, 12.104], [3.447, 10.145, 0.677], [4.098, 1.017, 4.997], [2.018, 0.096, 13.875]], "Te": [[12.993, 5.178, 13.001], [0.89, 4.936, 9.774], [9.63, 4.463, 0.443], [3.718, 5.591, 11.735], [9.728, 7.586, 9.039], [10.553, 0.288, 6.636], [13.283, 13.099, 9.186], [5.664, 0.16, 10.468], [1.756, 9.778, 8.788], [9.101, 7.372, 2.902], [11.78, 1.835, 2.793], [12.484, 5.86, 6.142], [2.984, 9.338, 12.444], [9.789, 12.024, 10.296], [11.772, 10.656, 1.89], [3.895, 9.914, 5.795], [7.927, 3.214, 8.647], [6.714, 13.568, 7.179], [0.828, 2.717, 13.908], [8.611, 4.051, 4.313], [6.123, 6.412, 0.766], [7.071, 10.328, 12.811], [5.53, 8.377, 9.4], [2.418, 13.398, 6.976], [12.384, 0.912, 12.251], [2.28, 0.145, 11.205], [4.324, 12.735, 13.974], [13.486, 8.594, 11.056], [4.57, 3.22, 3.307], [1.253, 0.929, 3.333], [3.668, 2.834, 7.86], [14.2, 12.906, 0.069], [13.178, 13.079, 4.679], [5.94, 5.663, 6.271], [14.275, 2.188, 6.539], [2.074, 6.319, 6.177], [0.381, 4.937, 2.984], [14.108, 8.953, 4.789], [10.133, 12.844, 14.174], [7.468, 9.095, 6.141], [8.785, 1.879, 12.027], [2.717, 7.826, 2.366], [7.877, 1.012, 1.672], [14.0, 8.59, 0.638], [8.83, 12.457, 3.988], [11.916, 10.16, 8.011], [10.221, 8.21, 13.452], [7.817, 5.794, 11.818], [5.057, 2.603, 13.835], [11.431, 3.325, 9.15], [5.863, 9.856, 2.518], [4.377, 13.254, 3.229]]}}, "structure_relaxed_by_dft": {"cubic_cell_side_angstrom": 14.46, "positions_angstrom": {"Ge": [[9.212, 12.406, 6.909], [1.998, 3.684, 5.027], [12.56, 9.831, 13.186], [9.072, 1.518, 4.464], [0.562, 11.233, 3.632], [1.032, 10.919, 1.168], [8.074, 10.42, 8.391], [5.365, 7.252, 3.091], [3.327, 1.291, 1.749], [4.711, 11.305, 11.815], [6.705, 1.324, 5.431], [4.043, 4.903, 0.01], [11.619, 3.095, 6.575], [6.94, 0.215, 13.22], [8.07, 0.342, 9.325], [5.397, 7.58, 12.222], [9.752, 8.102, 5.27], [7.083, 3.735, 1.996], [7.584, 11.329, 0.993], [3.5, 5.519, 8.534], [2.691, 12.186, 4.697], [0.033, 0.633, 10.467], [3.882, 11.623, 8.191], [8.403, 12.68, 12.55], [10.627, 0.231, 9.874], [7.287, 6.994, 9.263], [11.784, 9.535, 5.431], [1.785, 5.93, 0.804], [11.381, 11.534, 4.116], [7.074, 3.442, 11.135], [0.086, 6.86, 7.752], [10.945, 4.839, 2.899], [14.116, 2.712, 9.017], [6.272, 11.287, 4.779], [0.931, 10.986, 11.104], [11.748, 6.451, 0.409], [0.123, 11.407, 7.305], [10.331, 1.972, 0.487], [9.812, 6.17, 6.921], [14.258, 2.698, 1.936], [6.161, 3.177, 7.09], [0.608, 7.063, 12.745], [9.431, 9.552, 1.24], [4.597, 2.712, 11.307], [12.072, 12.456, 12.593], [3.408, 10.213, 0.619], [4.249, 1.141, 5.059], [1.983, 0.184, 14.15]], "Te": [[12.895, 5.411, 12.752], [0.842, 4.971, 9.715], [9.621, 4.635, 0.458], [3.724, 5.434, 11.866], [9.682, 8.199, 8.915], [10.961, 14.319, 7.204], [13.678, 12.762, 9.537], [5.849, 0.015, 10.738], [1.903, 9.832, 8.843], [9.079, 7.458, 2.828], [11.896, 2.166, 2.895], [12.457, 5.791, 6.263], [3.061, 9.201, 12.635], [10.076, 12.008, 10.614], [11.807, 10.555, 1.778], [3.941, 10.143, 5.848], [8.197, 2.946, 8.71], [6.804, 13.718, 7.183], [0.681, 2.651, 13.954], [8.692, 4.224, 4.381], [6.088, 6.508, 0.605], [7.11, 10.307, 12.907], [5.269, 8.625, 9.57], [2.35, 13.608, 6.858], [12.573, 0.745, 12.273], [2.359, 0.148, 11.498], [4.251, 12.678, 14.161], [13.62, 8.832, 11.002], [4.59, 3.445, 3.508], [1.152, 0.977, 3.307], [3.852, 2.788, 8.31], [14.305, 13.023, 0.182], [13.381, 13.108, 4.513], [6.217, 5.812, 7.016], [14.223, 2.168, 6.479], [2.287, 6.218, 6.167], [0.468, 5.003, 2.998], [14.201, 8.872, 4.604], [10.234, 12.999, 0.019], [7.438, 9.205, 6.06], [8.904, 1.954, 12.348], [2.77, 7.861, 2.44], [8.094, 1.128, 1.904], [14.228, 8.547, 0.545], [9.042, 12.585, 4.18], [12.087, 10.247, 7.87], [10.266, 8.384, 13.425], [7.958, 5.859, 11.58], [5.255, 2.52, 14.15], [11.581, 3.204, 9.362], [5.741, 9.941, 2.511], [4.503, 13.63, 3.165]]}}, "structure_as_vasp_had_left_it": {"cubic_cell_side_angstrom": 14.477, "positions_angstrom": {"Ge": [[9.253, 12.395, 6.949], [1.975, 3.677, 4.99], [12.579, 9.862, 13.199], [9.08, 1.529, 4.469], [0.554, 11.251, 3.65], [1.046, 10.949, 1.183], [7.96, 10.25, 8.536], [5.398, 7.294, 3.081], [3.344, 1.279, 1.751], [4.74, 11.33, 11.828], [6.708, 1.331, 5.447], [4.048, 4.933, 14.455], [11.613, 3.038, 6.568], [6.928, 0.223, 13.246], [8.098, 0.355, 9.33], [5.47, 7.596, 12.292], [9.762, 8.104, 5.279], [7.074, 3.746, 1.982], [7.623, 11.386, 1.017], [3.433, 5.513, 8.554], [2.686, 12.187, 4.724], [0.029, 0.609, 10.466], [3.868, 11.602, 8.211], [8.403, 12.716, 12.566], [10.671, 0.261, 9.842], [7.308, 6.89, 9.292], [11.785, 9.549, 5.441], [1.799, 5.981, 0.79], [11.379, 11.558, 4.132], [7.078, 3.42, 11.175], [0.051, 6.865, 7.723], [10.961, 4.865, 2.901], [14.132, 2.689, 9.005], [6.297, 11.319, 4.818], [0.937, 10.98, 11.117], [11.754, 6.488, 0.437], [0.1, 11.391, 7.317], [10.34, 1.986, 0.485], [9.798, 6.12, 6.873], [14.271, 2.716, 1.902], [6.162, 3.183, 7.111], [0.635, 7.098, 12.782], [9.457, 9.594, 1.25], [4.585, 2.725, 11.317], [12.037, 12.467, 12.56], [3.43, 10.244, 0.631], [4.249, 1.137, 5.069], [1.989, 0.192, 14.146]], "Te": [[12.943, 5.421, 12.824], [0.818, 4.966, 9.715], [9.633, 4.653, 0.453], [3.757, 5.471, 11.84], [9.683, 8.089, 8.948], [10.989, 14.38, 7.171], [13.677, 12.747, 9.56], [5.865, 0.019, 10.744], [1.897, 9.802, 8.859], [9.082, 7.49, 2.826], [11.916, 2.19, 2.897], [12.461, 5.765, 6.228], [3.099, 9.216, 12.654], [10.047, 12.043, 10.6], [11.84, 10.595, 1.787], [3.945, 10.138, 5.855], [8.205, 2.971, 8.728], [6.824, 13.744, 7.195], [0.681, 2.659, 13.931], [8.698, 4.245, 4.377], [6.11, 6.535, 0.584], [7.128, 10.337, 12.949], [5.465, 8.741, 9.564], [2.349, 13.606, 6.891], [12.594, 0.73, 12.286], [2.366, 0.142, 11.487], [4.267, 12.721, 14.167], [13.631, 8.834, 11.019], [4.582, 3.44, 3.503], [1.137, 0.98, 3.27], [3.846, 2.798, 8.341], [14.338, 13.031, 0.141], [13.394, 13.113, 4.587], [6.221, 5.814, 7.001], [14.24, 2.152, 6.463], [2.271, 6.208, 6.158], [0.461, 5.026, 2.966], [14.21, 8.881, 4.614], [10.24, 13.028, 0.015], [7.449, 9.204, 6.076], [8.925, 1.94, 12.367], [2.789, 7.893, 2.447], [8.092, 1.148, 1.902], [14.255, 8.578, 0.556], [9.054, 12.642, 4.18], [12.068, 10.225, 7.895], [10.272, 8.422, 13.443], [7.958, 5.833, 11.661], [5.261, 2.541, 14.171], [11.597, 3.208, 9.366], [5.762, 9.99, 2.527], [4.495, 13.626, 3.184]]}}, "notes_on_the_results": {"why_null": "Values of youngs_modulus_gpa, bulk_modulus_gpa and shear_modulus_gpa that aren't known to be sound are left out."}, "run_times": ["melt and quench on a learned NEP in LAMMPS, and an anneal on PET-MAD-S 1.6, 6 runs (100 atoms): 941 to 1,327 s each on 4 vCPUs (AMD EPYC).", "r²SCAN+rVV10 relaxation in our DFT code, 6 runs (100 atoms): 84 to 244 s each on 8 vCPUs (AMD EPYC).", "r²SCAN optical spectrum and HSE06 levels in our DFT code, 6 runs (100 atoms): 118 to 364 s each on 16 vCPUs (AMD EPYC, Intel Xeon)."]}